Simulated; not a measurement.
{"formula": "Au4Zn5", "space_group": "I4/mmm", "property": "Bader charges", "method": {"name": "r²SCAN, with Bader's analysis of the density", "program": "our DFT code", "known_error": "In our tests on over 100 crystals, our DFT code's and VASP's mean charges of an element differed by 0.01 e in the median, and by about 0.3 e at most, in perchlorates, where our DFT code's match a calculation with all the electrons."}, "notes": ["Sites are numbered by element in the order of the structure's list, and are given only where an element's atoms differ by 0.05 e or more.", "A Bader charge is not an oxidation state: in a salt it's usually smaller, and in an alloy it also counts how the atoms share the space.", "Our own script averages the atoms' charges, and gives any maximum of the density on a bond between two like atoms of a non-metal or metalloid to those atoms.", "Electrons between the atoms, as in an electride, count as an atom's unless the density has a maximum there.", "The values leave out spin–orbit coupling."], "values": {"mean_charges_e": {"Au": -0.55, "Zn": 0.44}, "charges_of_unlike_sites_e": {"Zn1": 0.39, "Zn2": 0.45}, "mean_basin_volumes_Å3": {"Au": 19.7, "Zn": 12.2}}, "structure": {"cell": {"a": 8.374, "c": 3.986}, "sites": [["Au", "8i", 0.3153, 0, 0], ["Zn", "2a", 0, 0, 0], ["Zn", "8h", 0.3338, 0.3338, 0]], "relaxed_in": "r²SCAN", "starting_structure": "a calculated one from the Alexandria database"}, "ground_state": {"method": "r²SCAN", "program": "our DFT code", "energy_above_hull_meV_per_atom": 51, "magnetic_order": "none"}, "notes_on_the_results": {"notes": ["The remaining notes are on the crystal's structure and ground state.", "Another structure of this formula, one from Alexandria in space group C2/m, lies 25 meV per atom below the crystal."]}, "run_times": {"this_property": ["Our DFT code, r²SCAN single point with Bader charges (9 atoms, 648 k-points): 44 s on 4 vCPUs (Intel Xeon)."]}}